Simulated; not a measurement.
{"formula": "NiC4N6", "space_group": "P4_2/mnm", "property": "band gap", "method": {"name": "HSE06, without phonons or spin–orbit coupling", "program": "dft", "known_error": "In our tests on 44 magnetic insulators of 3d metals, HSE06 missed the measured gap, mostly an edge of absorption, by 0.7 eV on average, and was usually too wide."}, "notes": ["HSE06 can open a false gap in a magnetic chalcogenide, pnictide or intermetallic compound of V, Cr, Fe, Co or Ni that is really a metal, or make a real gap far too wide: in one of our tests three times the measured one.", "Excitations within a partly filled d shell can absorb light far below this gap.", "The remaining notes are on the crystal's structure and ground state.", "r²SCAN can choose the wrong magnetic order, or give one to a crystal that really has none."], "values": {"band_gap_eV": 4.34, "gap_type": "direct", "valence_top_at": "Γ", "conduction_bottom_at": "Γ", "least_direct_gap_eV": 4.34}, "structure": {"cell": {"a": 6.659, "c": 7.284}, "sites": [["Ni", "2a", 0, 0, 0], ["C", "8j", 0.2986, 0.2986, 0.1547], ["N", "4f", 0.229, 0.229, 0], ["N", "8j", 0.3523, 0.3523, 0.2982]], "relaxed_in": "r²SCAN", "starting_structure": "a calculated one from the Materials Cloud three-dimensional crystals database, as copied in the data set Massive Atomic Diversity"}, "ground_state": {"method": "r²SCAN", "program": "dft", "energy_above_hull_meV_per_atom": 323, "band_gap_eV": 2.37, "magnetic_order": "ferromagnetic"}, "notes_on_the_results": {"notes": ["Both edges belong to the minority spin."]}, "run_times": {"this_property": ["HSE06 single point with band energies (22 atoms, 32 k-points, bands at 1 k-point, spin-polarised): 38 s on 16 vCPUs (Intel Xeon)."]}}